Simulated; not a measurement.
{"formula": "Si3N4", "crystal": "β-Si3N4", "space_group": "P6_3/m", "property": "how much a point defect lowers the lattice thermal conductivity", "of": {"defect": "V on Si's site", "site": "6h (0.1754, 0.406, 0.25)", "charge": -1, "unpaired_electrons": 2, "guest's_distance_from_that_site_in_r²SCAN_Å": 0.14, "masses_amu": {"V": 50.9, "Si": 28.1}, "1e20_per_cm3_as_percent_of_the_atoms": 0.1}, "series": ["Defects on Si's site in β-Si3N4, at a charge of −1, as scatterers of heat", "V on Si's site in β-Si3N4, at each charge, as a scatterer of heat", "V on Si's site in different crystals, at a charge of −1, as a scatterer of heat"], "method": {"programs": "VASP 6.6.1 for the forces, phono3py 4.13 for three-phonon scattering and the Boltzmann equation, FourPhonon 1.3 for four-phonon scattering, and our own scripts for the sum over the three lowest branches, isotope scattering (by Tamura's formula), relaxations, force constants and T-matrix", "steps": ["The defect's spin and starting structure were taken from a separate search of ours in VASP, among several structures. By that search's energies in r²SCAN, set against HSE06's band edges, this is its stable charge for Fermi levels from 3.04 to 5.23 eV above the valence-band top, in a gap of 5.77 eV.", "It was relaxed in r²SCAN in supercells of 84 and 210 sites, and from r²SCAN's structure in HSE06 and in PBEsol in 84, each at that method's own lattice constants, in a uniform background charge, with its spin held. Its distances and stretching constants are given for the large supercell in r²SCAN, and for the small one in the other two. ", "In each of those, force constants were calculated for the guest and its first neighbours, and for any far-moved or spin-bearing atoms and their neighbours, by moves of ±0.02 Å, with symmetry used for equivalent atoms. In r²SCAN's small supercell that was done for the nearest 17 atoms, out to about the second neighbours, and every method takes the outer ones' part from there. HSE06 and PBEsol take the change from the small supercell to the large one from r²SCAN. Further out, to about 9 Å, the change in the force constants comes from the defect's strain and the pure crystal's third-order constants.", "Each phonon's rate of scattering is the T-matrix's, which holds to all orders for one defect in an endless crystal (after Mingo and others, 2010). It's averaged over the defect's orientations, multiplied by the concentration, and added to the phonon's other rates. A rate that is given for a frequency is a weighted mean over the phonons within about 12% of it, each scaled to it as the fourth power (or within about 20% and as the square, for the pure crystal's). So near a sharp resonance it can be far from the rate at that very frequency. Mass and bonds interfere, so their separate parts don't add up to the whole. A resonance here is a frequency at which one scattering channel's phase shift rises through an odd multiple of π/2, where that channel scatters as strongly as it can. It may be sharp or very broad, and is counted only if the shift goes on by at least 0.1π before it falls back. The shifts are found with the crystal's spectrum smoothed over about 0.2% of its highest frequency, so a resonance that needs a sharper feature of that spectrum, such as a flat band's edge, isn't counted. In 200 tests on coarser grids of frequencies and wavevectors, 96% gave the same result within 3%. In the others the lowest resonance moved by up to 60%, or was found on only one grid.", "The pure crystal was relaxed in each method, at 0 K and with no thermal expansion. HSE06's was relaxed in r²SCAN with the hybrid's change in the forces and stress added, as found in a supercell of 84 atoms.", "Its harmonic force constants come from moving each atom by ±0.02 Å, in r²SCAN in a supercell of 210 atoms. HSE06's and PBEsol's are those, plus the method's own difference from r²SCAN in 84 atoms. Each supercell has one k-point, away from Γ, and a cutoff of 420 eV. The dipoles' long-range part has VASP's Born charges in PBEsol, and the electronic permittivity in r²SCAN from our DFT code. It's multiplied by 1.01 in HSE06 and 0.93 in PBEsol, as fitted to their distant force constants.", "Its third- and fourth-order constants were fitted to the forces in small, randomly shaken supercells, in r²SCAN and in PBEsol. HSE06 has no fit of its own. It takes r²SCAN's, with the third order multiplied by 1.01, the ratio of the two methods' cubic forces in one shaken supercell.", "The conductivity is the lattice's alone, with three-phonon, four-phonon and natural isotope scattering, and is a mean over directions unless one is named. Relaxation times were summed over a mesh of 1,701 wavevectors, except in the three lowest branches, which our own script summed over 6,000 distinct ones that crowd towards Γ. There the three- and four-phonon rates are interpolated, with the three-phonon ones near Γ calculated on meshes two and four times as fine. For longer waves than were calculated, both are taken to fall as the square of the frequency. What the full solution of the Boltzmann equation adds to the relaxation times' result was taken from a mesh of 275 wavevectors, and the tunnelling between branches was added."], "known_error": "This method missed our pass mark against measurements at 300 K. For 11 impurities that give few free carriers, r²SCAN's added thermal resistivity is typically off by a factor of 1.6, either way, where the mark was 1.5. The worst three are off by 2.5 to 3, and the conductivity itself typically by 22%. Of 21 pairs of their samples that differ clearly, 15 are in the right order. A twelfth impurity gave no result. It's much worse for dopants that give free carriers. For five in Si, 3C-SiC and GaN, the measured added resistivity is typically four times r²SCAN's, and can be far more, probably because the carriers' own scattering is left out. So these values aren't those of a crystal with that many free carriers. The change in the force constants is cut off beyond the nearest atoms, in every method alike. Against r²SCAN's own forces for a frozen sound wave, on ten dopants, that put the bonds' part of the scattering off by about 10% in the middle of the acoustic band, and by a typical factor of 1.5 (2.7 at worst) at the lowest frequencies tested, either way. Against published calculations of 12 defects, r²SCAN's added resistivity is within 40% for nine. For three shallow dopants it's about two to four times smaller than theirs, which we haven't explained."}, "results": {"r²SCAN": {"mean_conductivity_at_300_K_without_free_carriers_W_per_m_K": {"pure": 208, "1e17 per cm³": 207, "1e18 per cm³": 202, "1e19 per cm³": 166, "1e20 per cm³": 87.9, "1e21 per cm³": 37.3}, "defects_per_cm3_that_lower_it_by": {"a tenth": 4e+18, "half": 6.2e+19}, "with_1e20_defects_per_cm3": {"fall_at_300_K_percent": 58, "added_thermal_resistivity_at_300_K_m_K_per_kW": 6.6, "conductivity_at_300_K_with_part_of_the_scattering_W_per_m_K": {"the change of mass alone": 165, "the change of the bonds alone": 103}, "other_conductivities_W_per_m_K": {"across c, at 300 K": {"pure": 143, "with_defects": 68.4}, "along c, at 300 K": {"pure": 337, "with_defects": 127}, "at 200 K": {"pure": 395, "with_defects": 130}, "at 400 K": {"pure": 137, "with_defects": 68.5}, "at 600 K": {"pure": 80.8, "with_defects": 48.9}, "with boundaries that limit free paths to 20 nm, at 300 K": {"pure": 25.1, "with_defects": 17.2}, "with boundaries that limit free paths to 100 nm, at 300 K": {"pure": 66.8, "with_defects": 31.4}, "with boundaries that limit free paths to 1000 nm, at 300 K": {"pure": 143, "with_defects": 51.6}}, "below_which_half_of_the_heat_is_carried_by_relaxation_times_at_300_K": {"frequency_THz": {"pure": 5.0}, "free_path_nm": {"pure": 260}}, "mean_scattering_rates_of_phonons_at_300_K_per_ns": {"2 THz": {"by_the_defects": 1.2, "by_their_mass_alone": 0.091, "by_their_bonds_alone": 0.89, "in_the_pure_crystal": 5.8}, "3 THz": {"by_the_defects": 21, "by_their_mass_alone": 0.68, "by_their_bonds_alone": 13, "in_the_pure_crystal": 13}, "4 THz": {"by_the_defects": 67, "by_their_mass_alone": 1.9, "by_their_bonds_alone": 22, "in_the_pure_crystal": 17}, "6 THz": {"by_the_defects": 210, "by_their_mass_alone": 18, "by_their_bonds_alone": 170, "in_the_pure_crystal": 37}, "8 THz": {"by_the_defects": 160, "by_their_mass_alone": 35, "by_their_bonds_alone": 160, "in_the_pure_crystal": 52}, "12 THz": {"by_the_defects": 120, "by_their_mass_alone": 28, "by_their_bonds_alone": 110, "in_the_pure_crystal": 86}}}, "lowest_resonance": {"frequency_THz": 4.8}, "the_guest's_neighbours": [{"to": "1 N", "distance_Å": 1.88, "stretching_constant_eV_per_Å2": 16.0}, {"to": "2 N", "distance_Å": 1.93, "stretching_constant_eV_per_Å2": 13.3}, {"to": "1 N", "distance_Å": 1.95, "stretching_constant_eV_per_Å2": 11.5}], "Si's_neighbours_in_the_pure_crystal": [{"to": "4 N", "distance_Å": 1.73, "stretching_constant_eV_per_Å2": 15.8}], "principal_stiffnesses_against_moving_that_atom_alone_eV_per_Å2": {"V": [17.9, 27.6, 28.6], "Si in the pure crystal": [33.6, 36.5, 38.8]}}, "HSE06": {"mean_conductivity_at_300_K_without_free_carriers_W_per_m_K": {"pure": 207, "1e17 per cm³": 207, "1e18 per cm³": 201, "1e19 per cm³": 167, "1e20 per cm³": 88.6, "1e21 per cm³": 37.6}, "defects_per_cm3_that_lower_it_by": {"a tenth": 4.1e+18, "half": 6.4e+19}, "with_1e20_defects_per_cm3": {"fall_at_300_K_percent": 57, "added_thermal_resistivity_at_300_K_m_K_per_kW": 6.5, "conductivity_at_300_K_with_part_of_the_scattering_W_per_m_K": {"the change of mass alone": 164, "the change of the bonds alone": 104}, "other_conductivities_W_per_m_K": {"across c, at 300 K": {"pure": 143, "with_defects": 69.0}, "along c, at 300 K": {"pure": 336, "with_defects": 128}, "at 200 K": {"pure": 391, "with_defects": 130}, "at 400 K": {"pure": 137, "with_defects": 69.3}, "at 600 K": {"pure": 81.0, "with_defects": 49.5}, "with boundaries that limit free paths to 20 nm, at 300 K": {"pure": 25.3, "with_defects": 17.5}, "with boundaries that limit free paths to 100 nm, at 300 K": {"pure": 67.2, "with_defects": 32.0}, "with boundaries that limit free paths to 1000 nm, at 300 K": {"pure": 143, "with_defects": 52.5}}, "below_which_half_of_the_heat_is_carried_by_relaxation_times_at_300_K": {"frequency_THz": {"pure": 5.0}, "free_path_nm": {"pure": 260}}, "mean_scattering_rates_of_phonons_at_300_K_per_ns": {"2 THz": {"by_the_defects": 1.2, "by_their_mass_alone": 0.091, "by_their_bonds_alone": 0.86, "in_the_pure_crystal": 6.0}, "3 THz": {"by_the_defects": 20, "by_their_mass_alone": 0.68, "by_their_bonds_alone": 12, "in_the_pure_crystal": 13}, "4 THz": {"by_the_defects": 62, "by_their_mass_alone": 1.9, "by_their_bonds_alone": 22, "in_the_pure_crystal": 17}, "6 THz": {"by_the_defects": 210, "by_their_mass_alone": 18, "by_their_bonds_alone": 160, "in_the_pure_crystal": 37}, "8 THz": {"by_the_defects": 160, "by_their_mass_alone": 34, "by_their_bonds_alone": 150, "in_the_pure_crystal": 53}, "12 THz": {"by_the_defects": 120, "by_their_mass_alone": 28, "by_their_bonds_alone": 110, "in_the_pure_crystal": 86}}}, "lowest_resonance": {"frequency_THz": 4.9}, "the_guest's_neighbours": [{"to": "1 N", "distance_Å": 1.88, "stretching_constant_eV_per_Å2": 15.9}, {"to": "2 N", "distance_Å": 1.92, "stretching_constant_eV_per_Å2": 13.3}, {"to": "1 N", "distance_Å": 1.94, "stretching_constant_eV_per_Å2": 12.0}], "Si's_neighbours_in_the_pure_crystal": [{"to": "4 N", "distance_Å": 1.73, "stretching_constant_eV_per_Å2": 16.1}], "principal_stiffnesses_against_moving_that_atom_alone_eV_per_Å2": {"V": [18.9, 27.7, 28.6], "Si in the pure crystal": [33.9, 37.0, 39.3]}}, "PBEsol": {"mean_conductivity_at_300_K_without_free_carriers_W_per_m_K": {"pure": 165, "1e17 per cm³": 164, "1e18 per cm³": 160, "1e19 per cm³": 133, "1e20 per cm³": 70.7, "1e21 per cm³": 29.7}, "defects_per_cm3_that_lower_it_by": {"a tenth": 4.2e+18, "half": 6.5e+19}, "with_1e20_defects_per_cm3": {"fall_at_300_K_percent": 57, "added_thermal_resistivity_at_300_K_m_K_per_kW": 8.1, "conductivity_at_300_K_with_part_of_the_scattering_W_per_m_K": {"the change of mass alone": 134, "the change of the bonds alone": 81.7}, "other_conductivities_W_per_m_K": {"across c, at 300 K": {"pure": 113, "with_defects": 54.4}, "along c, at 300 K": {"pure": 267, "with_defects": 103}, "at 200 K": {"pure": 306, "with_defects": 101}, "at 400 K": {"pure": 110, "with_defects": 55.9}, "at 600 K": {"pure": 65.5, "with_defects": 40.2}, "with boundaries that limit free paths to 20 nm, at 300 K": {"pure": 23.3, "with_defects": 16.1}, "with boundaries that limit free paths to 100 nm, at 300 K": {"pure": 59.0, "with_defects": 28.6}, "with boundaries that limit free paths to 1000 nm, at 300 K": {"pure": 118, "with_defects": 44.7}}, "below_which_half_of_the_heat_is_carried_by_relaxation_times_at_300_K": {"frequency_THz": {"pure": 4.9}, "free_path_nm": {"pure": 210}}, "mean_scattering_rates_of_phonons_at_300_K_per_ns": {"2 THz": {"by_the_defects": 1.9, "by_their_mass_alone": 0.11, "by_their_bonds_alone": 1.4, "in_the_pure_crystal": 7.8}, "3 THz": {"by_the_defects": 29, "by_their_mass_alone": 0.76, "by_their_bonds_alone": 16, "in_the_pure_crystal": 17}, "4 THz": {"by_the_defects": 140, "by_their_mass_alone": 2.1, "by_their_bonds_alone": 32, "in_the_pure_crystal": 21}, "6 THz": {"by_the_defects": 190, "by_their_mass_alone": 20, "by_their_bonds_alone": 190, "in_the_pure_crystal": 45}, "8 THz": {"by_the_defects": 160, "by_their_mass_alone": 29, "by_their_bonds_alone": 150, "in_the_pure_crystal": 66}, "12 THz": {"by_the_defects": 110, "by_their_mass_alone": 27, "by_their_bonds_alone": 95, "in_the_pure_crystal": 110}}}, "lowest_resonance": {"frequency_THz": 4.3}, "the_guest's_neighbours": [{"to": "1 N", "distance_Å": 1.86, "stretching_constant_eV_per_Å2": 16.6}, {"to": "2 N", "distance_Å": 1.92, "stretching_constant_eV_per_Å2": 13.1}, {"to": "1 N", "distance_Å": 1.95, "stretching_constant_eV_per_Å2": 10.5}], "Si's_neighbours_in_the_pure_crystal": [{"to": "4 N", "distance_Å": 1.74, "stretching_constant_eV_per_Å2": 15.6}], "principal_stiffnesses_against_moving_that_atom_alone_eV_per_Å2": {"V": [15.5, 27.0, 29.1], "Si in the pure crystal": [31.8, 35.1, 37.2]}}}, "agreement": "At 300 K, 1e20 of these defects per cm³ lower the mean conductivity by 58% in r²SCAN, 57% in HSE06 and 57% in PBEsol. So the methods roughly agree on the added resistivity, whose largest value is 1.25 times the smallest. Beside that of the Si that it replaces, the guest's mean stiffness is 32% lower in r²SCAN, 32% lower in HSE06 and 31% lower in PBEsol. In every method the change of the bonds alone scatters more than that of mass. The lowest resonance is at 4.8 THz in r²SCAN, 4.9 THz in HSE06 and 4.3 THz in PBEsol.", "structure": {"host": {"cell_in_Å": {"r²SCAN": {"a": 7.605, "c": 2.906}, "HSE06": {"a": 7.598, "c": 2.902}, "PBEsol": {"a": 7.626, "c": 2.911}}, "sites_in_r²SCAN": [["Si", "6h", 0.1754, 0.406, 0.25], ["N", "2c", 0.3333, 0.6667, 0.25], ["N", "6h", 0.3303, 0.299, 0.25]], "starting_structure": "a measured one from the Crystallography Open Database"}, "the_guest's_place_in_r²SCAN_as_fractions_of_the_cell": [0.167, 0.418, 0.25], "nearby_atoms_in_r²SCAN_in_Å_from_the_guest_with_x_along_a_and_y_in_the_plane_of_a_and_b": [["V", 0.0, 0.0, 0.0], ["N", 0.35, 1.85, 0.0], ["N", -0.79, -0.64, 1.64], ["N", -0.79, -0.64, -1.64], ["N", 1.77, -0.81, 0.0], ["N", -2.42, 1.62, 0.0], ["Si", -1.07, 2.74, 0.0], ["Si", 0.1, -0.1, -2.95], ["Si", 0.1, -0.1, 2.95], ["Si", -2.14, -1.61, 1.49], ["Si", -2.14, -1.61, -1.49], ["Si", 1.94, 2.38, 0.0], ["Si", 2.53, -1.23, 1.45], ["Si", 2.53, -1.23, -1.45], ["N", -2.1, -2.54, 0.0], ["N", 0.32, 1.63, -2.92], ["N", 0.32, 1.63, 2.92]]}, "notes": {"on all the methods": ["These values are for this defect alone, spread at random, with no clusters or precipitates. The higher concentrations may be far more than the crystal can dissolve.", "A charged defect comes with free carriers or with other defects that balance its charge, and their own scattering is left out, as is any heat that carriers conduct. For a shallow dopant, the free carriers can scatter more than the dopant does.", "The charge's pull on the ions is included only within the supercell. In 16 tests in r²SCAN, carrying it on to 11 Å by Coulomb's law typically raised the added resistivity by about 10% (from −4 to +21%), so it's probably a little low here, unless other charges screen that pull. The rates at the lowest frequencies typically rose by half, and at most nearly threefold, while some others fell. In 56 more tests it moved the lowest resonance by over 10% in about a tenth, and at most by a factor of two.", "Scattering by the defect's spin, or by its hopping between equivalent distortions, is left out.", "In r²SCAN the defect has less symmetry in the small supercell than in the large one. So where HSE06 and PBEsol split neighbours or stiffnesses that are alike in r²SCAN, that's probably their small supercell's doing.", "Spin–orbit coupling is left out.", "In r²SCAN, the added resistivity at 1e20 per cm³ changes by 1.2% without the finest mesh of wavevectors, by relaxation times, and by 2.6% if the second neighbours' own force constants come from the strain alone.", "Our conductivity of pure β-Si3N4 is about twice the measured one in r²SCAN and HSE06, and 1.5 times in PBEsol. Li and others (1999) found 69 W/(m K) across c and 180 along it, in single grains of a ceramic, and Tatsumi, Togo and Tanaka (arXiv:1612.08480), who quote that, calculated nearly the same. We haven't explained the gap, though fresh force constants in PBEsol gave our own value again within 5%. So our conductivities, and the shares by which defects lower them, may be much too high.", "The pure crystal's own force constants and scattering rates were calculated once beforehand, in 600 core-hours, which the runs below leave out.", "VASP prints its BRMIX warning once in a charged cell's first, rough run, since that starts from neutral atoms' density. That one is harmless."]}, "run_times": ["r²SCAN relaxation in VASP (84 atoms): 621 s on 16 vCPUs (AMD EPYC).", "r²SCAN force constants in VASP, 6 runs (84 atoms): 1,053 to 2,012 s each on 16 vCPUs (AMD EPYC, Intel Xeon).", "the change in the force constants, and the supercell's stability, 4 runs: 1 to 2 s each on 4 vCPUs (AMD EPYC, Intel Xeon).", "r²SCAN relaxation in VASP (210 atoms): 3,885 s on 32 vCPUs (Intel Xeon).", "r²SCAN force constants in VASP, 4 runs (210 atoms): 2,682 to 5,488 s each on 32 vCPUs (AMD EPYC, Intel Xeon).", "the T-matrix, and the Boltzmann equation in phono3py, 3 runs: 163 to 206 s each on 16 vCPUs (AMD EPYC, Intel Xeon).", "the scattering's phase shifts, for any resonances, 3 runs: 64 to 83 s each on 16 vCPUs (Intel Xeon).", "HSE06 relaxation in VASP (84 atoms): 959 s on 32 vCPUs (AMD EPYC).", "HSE06 single point, with the orbitals' phases, in VASP (84 atoms): 340 s on 32 vCPUs (AMD EPYC).", "HSE06 force constants in VASP, 3 runs (84 atoms): 1,442 to 3,602 s each on 32 vCPUs (AMD EPYC, Intel Xeon).", "PBEsol relaxation in VASP (84 atoms): 320 s on 16 vCPUs (AMD EPYC).", "PBEsol force constants in VASP (84 atoms): 1,946 s on 16 vCPUs (AMD EPYC)."]}